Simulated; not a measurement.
{"formula": "Cs3VO3S", "space_group": "P2_1/m", "property": "electric field gradients and quadrupole couplings", "method": {"name": "r²SCAN+rVV10", "program": "dft", "known_error": "In our tests on 74 crystals, 83 quadrupole couplings of various elements lay typically 10% from the measured ones, and within 25% four times in five, though small ones can be far off."}, "notes": ["The gradients are for atoms at rest. Vzz is the tensor's principal value of largest size. A coupling is the size of eQVzz/h, for the isotope's tabulated quadrupole moment Q (Stone, IAEA, INDC(NDS)-0833, 2021). A site's number counts its element's sites in the structure's order.", "The remaining notes are on the crystal's structure and ground state.", "In a chromate or an alkali metal's vanadate, the gap in r²SCAN+rVV10 can be too wide, as four were by 15 to 23% in our tests."], "caution": "Some of these results are doubtful; see the notes after them.", "values": {"sites": {"Cs1": {"Vzz_1e21_V_per_m2": -7.6, "asymmetry": 0.92, "isotope": "133Cs", "quadrupole_coupling_size_MHz": 0.63, "highest_NQR_line_MHz": 0.123}, "Cs2": {"Vzz_1e21_V_per_m2": 4.51, "asymmetry": 0.82, "isotope": "133Cs", "quadrupole_coupling_size_MHz": 0.374, "highest_NQR_line_MHz": 0.074}, "Cs3": {"Vzz_1e21_V_per_m2": -2.71, "asymmetry": 0.61, "isotope": "133Cs", "quadrupole_coupling_size_MHz": 0.224, "highest_NQR_line_MHz": 0.046}, "V": {"Vzz_1e21_V_per_m2": 4.4, "asymmetry": 0.12, "Vzz_axis": "at 70° to its shortest bond (to O)", "isotope": "51V", "quadrupole_coupling_size_MHz": 5.53, "highest_NQR_line_MHz": 1.18}, "O1": {"Vzz_1e21_V_per_m2": 1.93, "asymmetry": 0.81, "isotope": "17O", "quadrupole_coupling_size_MHz": 1.2, "highest_NQR_line_MHz": 0.327}, "O2": {"Vzz_1e21_V_per_m2": -1.98, "asymmetry": 0.97, "isotope": "17O", "quadrupole_coupling_size_MHz": 1.22, "highest_NQR_line_MHz": 0.325}, "S": {"Vzz_1e21_V_per_m2": 3.71, "asymmetry": 0.05, "isotope": "33S", "quadrupole_coupling_size_MHz": 6.23, "highest_NQR_line_MHz": 3.12}}}, "structure": {"cell": {"a": 6.852, "b": 6.252, "c": 9.557, "beta": 99.63}, "sites": [["Cs", "2e", 0.1747, 0.25, 0.029], ["Cs", "2e", 0.2385, 0.25, 0.5119], ["Cs", "2e", 0.6981, 0.25, 0.2336], ["V", "2e", 0.8071, 0.25, 0.7084], ["O", "2e", 0.6916, 0.25, 0.5378], ["O", "4f", 0.0495, 0.5294, 0.2587], ["S", "2e", 0.5844, 0.25, 0.8551]], "relaxed_in": "r²SCAN+rVV10", "starting_structure": "a guess, made by putting other elements into another crystal's structure, and relaxing or resizing it with learned potentials"}, "ground_state": {"method": "r²SCAN+rVV10", "program": "dft", "energy_above_hull_meV_per_atom": 0, "magnetic_order": "none"}, "notes_on_the_results": {"notes": ["By Löwdin's projections, V's d orbitals hold 3.39 electrons, and dxy + dx²−y² − (dxz + dyz)/2 − dz² is 0.00, with z along the axis of Vzz. These counts move charge from anions to cations, so they compare only between sites with like neighbours, and to about 0.03 electron. A positive imbalance makes Vzz more positive, but uneven p orbitals, which aren't counted, often outweigh it.", "Where the asymmetry is near 1, Vzz's sign and axis say little."]}, "run_times": {"this_property": ["r²SCAN+rVV10 single point with electric field gradients (16 atoms, 96 k-points): 14 s on 16 vCPUs (AMD EPYC).", "r²SCAN+rVV10 single point (16 atoms, 96 k-points): 16 s on 16 vCPUs (AMD EPYC).", "Together these used 8.0 vCPU-minutes."]}}